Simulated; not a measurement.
{"formula": "Ba6Pd2HBr3", "space_group": "C2/m", "property": "Bader charges", "method": {"name": "r²SCAN+rVV10, with Bader's analysis of the density", "program": "our DFT code", "known_error": "In our tests on over 100 crystals, our DFT code's and VASP's mean charges of an element differed by 0.01 e in the median, and by about 0.3 e at most, in perchlorates, where our DFT code's match a calculation with all the electrons."}, "notes": ["A Bader charge is not an oxidation state: in a salt it's usually smaller, and in an alloy it also counts how the atoms share the space.", "Our own script averages the atoms' charges, and gives any maximum of the density on a bond between two like atoms of a non-metal or metalloid to those atoms.", "Electrons between the atoms, as in an electride, count as an atom's unless the density has a maximum there."], "structure": {"cell": {"a": 7.612, "b": 13.175, "c": 8.642, "beta": 107.07}, "sites": [["Ba", "4i", 0.2549, 0, 0.784], ["Ba", "8j", 0.2342, 0.1629, 0.2134], ["Pd", "4g", 0, 0.3339, 0], ["H", "2a", 0, 0, 0], ["Br", "2d", 0, 0.5, 0.5], ["Br", "4h", 0, 0.1709, 0.5]], "relaxed_in": "r²SCAN+rVV10", "starting_structure": "a calculated one from the Alexandria database"}, "values": {"mean_charges_e": {"Ba": 1.17, "Pd": -1.77, "H": -0.84, "Br": -0.89}, "mean_basin_volumes_Å3": {"Ba": 31.7, "Pd": 41.3, "H": 17.8, "Br": 41.2}}, "ground_state": {"method": "r²SCAN+rVV10", "program": "our DFT code", "energy_above_hull_meV_per_atom": 55, "magnetic_order": "none"}, "run_times": {"this_property": ["Our DFT code, r²SCAN+rVV10 single point with Bader charges (12 atoms, 245 k-points): 24 s on 16 vCPUs (Intel Xeon)."]}}